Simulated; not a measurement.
{"formula": "TiIr3Ga2", "space_group": "Cmmm", "property": "magnetic ground state among collinear orders", "method": {"name": "r²SCAN", "program": "dft", "known_error": "On metals with no moment on V to Ni or in an f shell in our tests, it told rightly whether a magnet has a net moment or is an antiferromagnet in 4 of 7, gave moments to 7 of 18 that have no magnetic order, and made weak magnets' moments several times too large. Its competing phases and elements may have used any of our builds. Put on one zero, their energies agreed within 0.13 meV per atom in nine of ten, but about one magnetic run in fifty ended in another state."}, "notes": ["The moments are spins alone, and a site's is that within a sphere whose radius is about 0.4 of its atom's shortest bond.", "A label such as Ir1 counts that element's sites, in the structure's order.", "The values with spin–orbit coupling rest on a further run, with no atom moved and the spins started along c. All the others leave it out.", "The polarisation is averaged over about 0.1 eV."], "caution": "Some of these results are doubtful; see the notes after them.", "values": {"magnetic_order": "ferromagnetic", "kind_of_order_is_decided_in_this_method": false, "net_moment_μB_per_formula_unit": 0.98, "magnetisation_T": 0.13, "site_moments_μB": {"Ti": 0.08, "Ir1": 0.27, "Ir2": 0.29}, "spin_polarisation_at_fermi_level_percent": 24, "with_spin_orbit": {"sizes_of_spin_moments_μB": {"Ir": 0.17}, "net_spin_moment_μB_per_formula_unit": 0.59}, "without_it_on_the_same_k_points": {"sizes_of_spin_moments_μB": {"Ir": 0.28}, "net_spin_moment_μB_per_formula_unit": 0.94}, "list_of_orders": [{"order": "parallel spins", "energy_meV_per_magnetic_atom": 0}, {"order": "spins opposed in none of the Ir1–Ir1 pairs at 2.87 Å and half of the Ir2–Ir2 pairs at 2.92 Å", "energy_meV_per_magnetic_atom": 0.3}, {"order": "spins opposed in all of the Ir1–Ir1 pairs at 2.87 Å and all of the Ir2–Ir2 pairs at 2.92 Å", "energy_meV_per_magnetic_atom": 8.4}]}, "structure": {"cell": {"a": 4.415, "b": 13.248, "c": 5.85}, "sites": [["Ti", "4i", 0, 0.1633, 0], ["Ir", "4k", 0, 0, 0.2546], ["Ir", "8n", 0, 0.3323, 0.2503], ["Ga", "2b", 0.5, 0, 0], ["Ga", "2c", 0.5, 0, 0.5], ["Ga", "4j", 0, 0.168, 0.5]], "relaxed_in": "r²SCAN", "starting_structure": "a calculated one from the Alexandria database"}, "ground_state": {"method": "r²SCAN", "program": "dft", "energy_above_hull_meV_per_atom": 89}, "notes_on_the_results": {"notes": ["By their coarse meshes of k-points, the list's energies can be several meV off.", "The magnetic order is undecided, since the lowest states are too close to rank with confidence. One of them has opposed spins and no net moment, and the values are for another. DFT often gives a metal weak moments that the real one lacks, so this one's may not be real.", "This is the lowest state found from 27 collinear starts. The list's distances and energies, per Ir, are from rougher runs with fewer k-points, on the structure relaxed from parallel spins. With the full k-points, and relaxed only where that promised a gain, the best other state lies within 0.1 meV per Ir of it. The list leaves out further states, from +9.4 up.", "Spin–orbit coupling takes the ground state's density of states at the Fermi level from 0.35 to 0.55 per eV per atom. So large a change may come from a sharp peak, and is then unreliable."]}}